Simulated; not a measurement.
{"formula": "Ca3Pt3CuAs4", "space_group": "Pmmm", "property": "plasma frequency and Fermi velocity", "method": {"name": "r²SCAN", "program": "The DFT code and BoltzTraP2 26.3.1", "known_error": "In our tests on 28 metals, its plasma frequencies missed the measured ones by 13% in the median and were mostly too high, most of all in the magnets Fe and FeSn, at 1.7 and 2.6 times the measured."}, "notes": ["BoltzTraP2 interpolated the bands from 435 irreducible k-points. The sums over the Fermi surface are at 300 K, without spin–orbit coupling. The plasma frequency is Drude's, unscreened. All electrons are taken to have one mean free path λ, which isn't calculated. Correlations that make electrons heavier are left out."], "values": {"plasma_frequency_eV": 3.46, "rms_fermi_velocity_1e5_m_per_s": 6.23, "resistivity_times_mean_free_path_1e-16_ohm_m2": 27.7, "lowest_plasma_frequency_eV": 3.27, "highest_plasma_frequency_eV": 3.8, "resistivity_times_mean_free_path_along_best_axis_1e-16_ohm_m2": 23.0, "resistivity_times_mean_free_path_along_worst_axis_1e-16_ohm_m2": 32.9}, "structure": {"cell": {"a": 4.052, "b": 4.232, "c": 12.609}, "sites": [["Ca", "1a", 0, 0, 0], ["Ca", "2r", 0, 0.5, 0.2945], ["Pt", "1h", 0.5, 0.5, 0.5], ["Pt", "2s", 0.5, 0, 0.1889], ["Cu", "1c", 0, 0, 0.5], ["As", "2s", 0.5, 0, 0.3814], ["As", "2t", 0.5, 0.5, 0.0995]], "relaxed_in": "r²SCAN", "starting_structure": "a calculated one, made by putting other elements into a structure from the Materials Project or the Crystallography Open Database and relaxing it with the learned potential PET-OMat"}, "ground_state": {"method": "r²SCAN", "program": "dft", "energy_above_hull_meV_per_atom": 53, "magnetic_order": "none"}, "notes_on_the_results": {"notes": ["The plasma frequency is 3.80 eV along b, 3.27 along c and 3.27 along a, with a root mean square of 3.46. On their own k-mesh, these sums have 0.23 states per eV and atom at the Fermi level.", "The resistivity times λ is 23.0 × 10⁻¹⁶ Ω m² along b, 28.9 along a and 32.9 along c, with a harmonic mean of 27.7."]}, "run_times": {"this_property": ["r²SCAN single point with band energies, 5 runs (11 atoms, 200 k-points): from 9 s (bands at 78 k-points) to 35 s (bands at 435 k-points) on 16 vCPUs, summing to 1.8 min.", "BoltzTraP2, band interpolation and Boltzmann transport, 3 runs (11 atoms, 6 bands): from 4 s (78 irreducible k-points) to 6 s (435 irreducible k-points) on 4 vCPUs (AMD EPYC), summing to 15 s.", "Together these used 29 vCPU-minutes."]}}